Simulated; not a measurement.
{"formula": "In3AlSb4", "space_group": "P-43m", "property": "point defect", "of": {"defect": "interstitial In"}, "method": {"name": "HSE06 supercell at one k-point, with the atoms held where r²SCAN+rVV10 left them after a search in PBEsol, and corrected for its size", "program": "VASP 6.6.1, with our DFT code for the band gap and the permittivities, and pydefect 0.10.1 for the correction", "known_error": "This sort of defect wasn't checked systematically, but donors' levels deeper than 0.1 eV were 0.3 eV from measured ones on average, and anion vacancies' 0.5 eV."}, "notes": ["Charges from +3 to +1 were calculated, in a supercell of 48 atoms whose images lie 11.1 Å apart. There, at one mean-value k-point, away from Γ, VASP relaxed five defect structures with PBEsol, and then, with r²SCAN+rVV10, the best at each charge that the defect held. A relaxation stops, often at its first step in the second functional, once it is predicted to gain under 4 meV more in the first or 8 meV in the second, and that gain is counted. One that runs out of steps may have up to 50 meV left. The size correction (after Kumagai and Oba) uses a static permittivity of 15.2.", "Only its likeliest places were calculated, so a lower one may have been missed. Only the nearest neighbours are listed, so longer bonds may be left out.", "A shallow level's depth isn't the hybrid's own, since the model takes its mass and permittivity from the study in r²SCAN.", "The remaining notes are on the crystal's structure and ground state.", "Without spin–orbit coupling, a narrow gap in r²SCAN+rVV10 of a compound of Sb, Te, Hg or Tl can be too wide as well as too narrow.", "With spin–orbit coupling a gap in r²SCAN+rVV10 is usually too narrow, so it needn't be nearer the real one than the gap without."], "caution": "Some of these results are doubtful; see the notes after them.", "structure": {"cell": {"a": 6.427}, "sites": [["In", "3c", 0, 0.5, 0.5], ["Al", "1a", 0, 0, 0], ["Sb", "4e", 0.2415, 0.2415, 0.2415]], "relaxed_in": "r²SCAN+rVV10", "starting_structure": "an ordered model of a disordered alloy, made by putting other elements into a structure from the Materials Project or the Crystallography Open Database and relaxing it with the learned potential PET-OMat"}, "values": {"host_band_gap_eV": 0.84, "stable_charges": [1, 0], "further_charges_may_be_stable": true, "transition_levels": [{"charges": "+1/0", "above_valence_band_eV": 0.84, "below_conduction_band_eV": 0.0, "kind": "shallow donor"}]}, "ground_state": {"method": "r²SCAN+rVV10", "program": "our DFT code", "energy_above_hull_meV_per_atom": 6, "magnetic_order": "none"}, "notes_on_the_results": {"notes": ["VASP then ran HSE06 on two of the defect's structures and on the perfect cell, with the atoms held. Those are the states that were stable in r²SCAN or might become so, and the hybrid hasn't tested any other charge. The valence-band top is the perfect cell's highest level, moved by r²SCAN's step from its k-point to the true top, and the gap of 0.8 eV is HSE06's by our DFT code. These values leave out spin–orbit coupling, which narrows the ground state's gap by 0.21 eV.", "As the Fermi level rises through the gap, the defect's charge goes from +1 to 0. (+1/0) is shallow: no supercell had that charge, and a hydrogen-like model with a calculated band mass of 0.066 free-electron masses binds it by under 0.01 eV. No negative state was found to be stable in the gap.", "Counting from the valence-band top, the study from r²SCAN+rVV10's energies, in the same gap, has (+1/0) shallow, under 0.01 eV from the conduction-band bottom by a hydrogen-like model.", "At a charge of +1, it has 4 Sb at 3.03 Å and 6 In at 3.27 to 3.30 Å.", "No run was made at a charge of 0, so a deeper state there isn't ruled out. No run was made at a negative charge, since the search stops where PBEsol shows no level of the defect's own for more electrons, so such a state isn't ruled out.", "The remaining notes are on the crystal's structure and ground state.", "Another structure of this formula, one built by analogy with a form of In₃GaSb₄, in space group I-42m, lies 5 meV per atom below the crystal."]}, "run_times": {"this_property": ["Our DFT code, r²SCAN single point, 2 runs (8 atoms): 11 s (32 k-points) and 18 s (128 k-points) on 4 vCPUs (Intel Xeon).", "Our DFT code, r²SCAN single point with band energies, 3 runs (8 atoms, 5×5×5 k-mesh): from 14 s (bands at 4 k-points) to 20 s (bands at 36 k-points) on 4 vCPUs (Intel Xeon), summing to 49 s.", "Our DFT code, HSE06 single point with band energies (8 atoms, 54 k-points, bands at 2 k-points): 29 s on 16 vCPUs (AMD EPYC).", "Our DFT code, r²SCAN DFPT Γ-point phonons, permittivity and Born charges with their ground state (8 atoms, 128 k-points, 128-point k-mesh for the density and further k-points of its own for the field's response): 39 s on 16 vCPUs (AMD EPYC).", "pydefect, finite-size charge corrections, 10 runs: 2 to 3 s each on 4 vCPUs (Intel Xeon), summing to 22 s.", "Its runs, timed or not, include those on the perfect crystal, and the semilocal search for the defect's structures."]}}